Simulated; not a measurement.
{"material": "amorphous SiO₂/largely crystalline HfO₂ with an oxide layer of 75% Ho and 25% Ti", "family": "dipole layers between amorphous silica and largely crystalline hafnia", "design": {"dopant": "Ti", "codopant": "Ho", "share": 75}, "added_cations_1e14_per_cm2": {"Ho": 5.44, "Ti": 1.81}, "method": "Learned potentials made this structure. NEP89 quenched the two films, and PET-MAD relaxed them, and then, with every mass set to 25 u, melted the middle of the stack at 5000 K, held it at 3200 K for 4.5 ps, cooled it to 1400 K in 9 ps and then to 100 K, and relaxed it. r²SCAN in our DFT code at 500 eV (PAW, Γ point, dipole correction) then relaxed it for up to 12 steps, towards 0.12 eV/Å. Atoms tagged 0 stayed where the potentials put them, and those tagged 2 moved as one body. The undoped stacks' and crystalline oxides' values were calculated beforehand in our DFT code, with the same PAW files. A threshold shift is the vacuum step of a blank, which is the same stack with a layer of HfO₂, less this stack's. The learned potential is poor for open 4f shells, so it melted Y in place of Ho, and only the DFT relaxation tells the two apart. There Ho is trivalent, with its 4f electrons held in the core, so their levels are left out of the gap.", "check_against_measurements": "This method missed its check: for six elements, differences between mean shifts were 0.32 V off, where 0.25 was allowed and predicting no change gives 0.44. That supports a large change's direction, and not its size. The other quantities are unchecked. No measured shift was compared for Ho. Measured with Ti alone, in other stacks: about +0.25 V for 1 nm of its oxide (Maeng et al., Applied Physics Letters 96, 082905, 2010).", "limits": "There is no silicon channel, gate metal or fixed charge, and the layer was put at the interface by hand. The potentials have no explicit long-range electrostatics. PET-MAD's energies favour large dipoles more than r²SCAN's do, so it probably exaggerates differences between layers. The slab's free faces can set its gap. The melt's height is fixed by an assumed volume for each oxide, which the added thickness mostly repeats.", "note": "This is one small glass. Its step scatters from glass to glass by 0.6 to 1.2 V, depending on the layer, so only the mean of many is a prediction. A state's shares are as our DFT code divides it among the atoms, and another division would give other shares.", "caution": "Some of these results are doubtful; see the notes after them.", "zero_of_the_shifts": "The blank only adds HfO₂ to HfO₂, which should shift nothing, yet its vacuum step lies 0.26 ± 0.05 V from that of the stack with no layer, for an unknown cause. So the zero of these shifts is unsure by about that much, and those from the blank were mostly more negative than the measured ones. This layer's mean shift is negative from the blank and positive from the stack with no layer, so the calculation doesn't show which way it moves a threshold.", "threshold_shift_of_all_cells_V": {"mean": -0.199, "standard_error": 0.074, "cells": 127, "mean_from_the_stack_with_no_layer": 0.061}, "r2SCAN": {"vacuum_step_hafnia_less_silica_eV": -1.171, "slab_gap_eV": 3.535, "highest_filled_state_shares": {"Si": 0.0, "O": 0.95, "Hf": 0.04, "Ho": 0.01, "Ti": 0.0}, "lowest_empty_state_shares": {"Si": 0.01, "O": 0.2, "Hf": 0.02, "Ho": 0.01, "Ti": 0.76}, "threshold_shift_V": -0.67, "largest_force_left_eV_per_angstrom": 0.057, "dopants": {"Ho": {"effective_coordination_number": 5.82, "oxygen_bond_angstrom": 2.26, "share_of_its_oxygens_on_Si": 0.3, "share_of_its_oxygens_on_Hf": 0.78}, "Ti": {"effective_coordination_number": 4.53, "oxygen_bond_angstrom": 1.891, "share_of_its_oxygens_on_Si": 0.3, "share_of_its_oxygens_on_Hf": 0.7}}, "Si_O_Si_bridges": 43, "oxygens_on_one_Si": 10, "O_O_bonds": 0}, "structure_from_the_learned_potentials": {"cell_angstrom": [10.5, 10.5, 29.0], "elements": "Si O O O O Si Si O O O Si O Si O O Si Si O Si Si O O O O O O O Si O O Si O O O O O O O Si O Si Si O O Si O Si O O O O Si O O O O Si O O O Si O O Si O O Si O O Si Si Si O O O O Hf O O Hf Hf O O O O O Hf O O O O O Hf O O O Hf O O O O O O Hf O O Hf Hf Hf O O O O O Hf O O Hf Hf Hf O O Hf O O Hf O O O O Hf Hf O O Hf O Hf O Hf Hf O Hf Hf O O O Ho O O Ho O Ho Ti O O O O O O Ho O O Ti Ho Ho", "tags": "111110100100100011010101010011010011110010011010100100100001111001011011112111211211121112121122212211112122121221111112222221212122112222122222111111111111111111111", "positions_angstrom": [[0.292, 3.722, 15.412], [7.527, 7.666, 15.068], [2.228, 8.521, 11.28], [5.513, 9.18, 14.513], [1.857, 5.583, 18.104], [1.683, 9.349, 5.809], [9.127, 6.949, 9.454], [3.358, 4.165, 8.405], [4.925, 0.256, 5.567], [8.661, 8.439, 9.839], [9.61, 0.079, 5.993], [5.833, 0.377, 8.033], [2.998, 1.981, 11.399], [0.012, 7.313, 8.685], [5.95, 8.423, 5.237], [5.747, 9.278, 8.303], [8.062, 2.07, 9.956], [2.309, 3.385, 11.875], [7.364, 8.308, 6.081], [5.85, 1.544, 12.018], [2.105, 6.207, 7.652], [3.804, 8.109, 16.323], [8.967, 1.576, 5.815], [8.742, 0.279, 18.176], [4.511, 8.769, 7.358], [5.656, 8.881, 9.832], [7.072, 8.589, 7.665], [4.584, 9.181, 5.764], [8.623, 0.586, 10.379], [2.1, 0.665, 11.793], [1.116, 0.447, 8.114], [4.351, 2.234, 12.295], [8.209, 4.13, 6.506], [3.106, 8.949, 5.086], [7.408, 9.14, 11.86], [0.154, 4.656, 12.219], [6.54, 2.06, 10.6], [5.258, 0.018, 11.827], [8.014, 2.541, 6.737], [8.266, 6.064, 8.406], [6.824, 9.069, 15.487], [0.682, 6.831, 7.281], [0.907, 7.991, 6.202], [10.277, 9.571, 11.643], [5.809, 9.06, 11.436], [1.533, 2.036, 8.099], [8.753, 9.579, 10.97], [8.243, 2.182, 8.309], [1.474, 5.02, 9.96], [2.145, 10.183, 7.121], [6.48, 2.259, 6.33], [1.311, 9.868, 11.112], [10.131, 0.107, 7.551], [10.202, 5.732, 6.625], [6.718, 1.858, 13.289], [7.892, 6.78, 5.912], [8.597, 5.654, 6.856], [3.987, 2.076, 7.139], [8.492, 9.428, 5.674], [9.144, 6.03, 10.764], [1.591, 4.805, 11.557], [3.555, 6.576, 9.852], [8.897, 3.313, 10.616], [5.31, 1.259, 6.771], [0.48, 10.253, 5.115], [3.399, 1.977, 9.83], [3.064, 2.584, 8.337], [1.223, 10.284, 9.563], [4.702, 7.899, 11.952], [2.675, 5.5, 8.972], [3.287, 7.275, 11.328], [9.117, 4.629, 11.611], [5.428, 4.75, 14.362], [3.548, 2.765, 16.317], [1.966, 9.297, 22.1], [0.26, 7.963, 16.197], [7.242, 9.398, 18.568], [5.634, 0.205, 18.335], [8.965, 9.297, 22.099], [1.884, 1.488, 16.172], [1.99, 6.866, 19.736], [3.717, 8.971, 23.913], [6.213, 8.598, 16.987], [3.343, 5.367, 15.949], [0.22, 0.15, 20.143], [1.962, 1.324, 21.899], [0.324, 4.086, 18.714], [9.195, 5.385, 18.24], [3.675, 5.408, 20.244], [5.466, 4.045, 22.099], [0.177, 2.671, 20.129], [8.966, 4.049, 22.102], [5.393, 6.498, 19.808], [2.017, 8.12, 18.048], [3.715, 1.278, 23.853], [0.215, 6.53, 23.864], [3.717, 10.41, 22.382], [5.242, 3.18, 18.602], [7.216, 6.529, 23.858], [1.967, 4.049, 22.097], [0.174, 7.869, 19.808], [7.012, 7.887, 19.844], [2.369, 3.141, 19.0], [5.606, 1.55, 19.78], [0.218, 3.719, 23.912], [5.173, 5.688, 17.946], [5.465, 7.825, 23.489], [0.215, 10.412, 22.383], [7.305, 3.92, 18.107], [7.214, 3.719, 23.914], [0.286, 5.42, 20.288], [0.215, 8.973, 23.912], [8.963, 1.325, 21.902], [3.71, 0.512, 20.189], [3.617, 4.203, 17.793], [9.14, 2.833, 18.135], [7.324, 2.653, 19.868], [8.998, 1.529, 19.812], [8.951, 6.777, 19.734], [8.965, 7.825, 23.49], [8.967, 6.576, 21.905], [3.717, 6.529, 23.861], [5.465, 2.574, 23.488], [5.463, 1.324, 21.902], [0.215, 1.279, 23.855], [1.861, 1.402, 19.835], [7.214, 8.97, 23.913], [2.074, 0.456, 17.994], [5.463, 6.572, 21.905], [8.764, 8.056, 18.031], [8.966, 2.574, 23.488], [1.965, 7.826, 23.493], [7.323, 5.125, 16.394], [7.198, 5.354, 20.095], [0.216, 5.164, 22.39], [5.467, 9.296, 22.097], [3.717, 5.163, 22.388], [7.216, 1.278, 23.86], [1.977, 6.966, 16.228], [7.216, 5.161, 22.387], [1.964, 6.576, 21.908], [1.966, 2.574, 23.485], [7.217, 10.412, 22.386], [3.716, 3.72, 23.913], [7.265, 0.15, 20.295], [9.345, 2.984, 15.266], [0.155, 9.342, 17.956], [7.178, 2.455, 16.644], [3.945, 7.943, 19.715], [3.812, 9.461, 18.171], [0.893, 3.301, 16.896], [7.278, 3.584, 14.471], [3.643, 9.01, 14.715], [8.133, 4.642, 12.835], [0.313, 5.349, 15.411], [1.434, 2.905, 14.561], [2.882, 0.07, 15.2], [7.774, 10.374, 15.718], [2.609, 5.977, 12.15], [3.539, 3.846, 14.331], [2.464, 7.754, 14.31], [10.492, 0.732, 16.302], [8.701, 1.364, 16.476], [5.556, 6.358, 15.837], [9.064, 6.615, 16.218]]}, "structure_after_r2SCAN": {"cell_angstrom": [10.5, 10.5, 29.0], "elements": "Si O O O O Si Si O O O Si O Si O O Si Si O Si Si O O O O O O O Si O O Si O O O O O O O Si O Si Si O O Si O Si O O O O Si O O O O Si O O O Si O O Si O O Si O O Si Si Si O O O O Hf O O Hf Hf O O O O O Hf O O O O O Hf O O O Hf O O O O O O Hf O O Hf Hf Hf O O O O O Hf O O Hf Hf Hf O O Hf O O Hf O O O O Hf Hf O O Hf O Hf O Hf Hf O Hf Hf O O O Ho O O Ho O Ho Ti O O O O O O Ho O O Ti Ho Ho", "tags": "111110100100100011010101010011010011110010011010100100100001111001011011112111211211121112121122212211112122121221111112222221212122112222122222111111111111111111111", "positions_angstrom": [[0.506, 3.56, 15.147], [7.714, 7.499, 14.844], [2.201, 8.482, 11.221], [5.761, 9.075, 14.221], [2.103, 5.46, 17.823], [1.683, 9.349, 5.809], [9.132, 6.946, 9.452], [3.358, 4.165, 8.405], [4.925, 0.256, 5.567], [8.662, 8.434, 9.839], [9.61, 0.079, 5.993], [5.833, 0.377, 8.033], [3.029, 1.926, 11.346], [0.012, 7.313, 8.685], [5.95, 8.423, 5.237], [5.747, 9.278, 8.303], [8.067, 2.067, 9.942], [2.356, 3.348, 11.736], [7.364, 8.308, 6.081], [5.872, 1.509, 11.955], [2.105, 6.207, 7.652], [4.049, 7.962, 15.963], [8.967, 1.576, 5.815], [9.006, 0.135, 17.885], [4.511, 8.769, 7.358], [5.663, 8.84, 9.827], [7.072, 8.589, 7.665], [4.584, 9.181, 5.764], [8.62, 0.585, 10.372], [2.139, 0.621, 11.774], [1.116, 0.447, 8.114], [4.378, 2.206, 12.253], [8.209, 4.13, 6.506], [3.106, 8.949, 5.086], [7.416, 9.143, 11.846], [0.191, 4.578, 12.183], [6.535, 2.072, 10.549], [5.244, 0.006, 11.747], [8.014, 2.541, 6.737], [8.266, 6.064, 8.406], [7.041, 8.928, 15.221], [0.682, 6.831, 7.281], [0.907, 7.991, 6.202], [10.281, 9.575, 11.638], [5.822, 9.043, 11.429], [1.533, 2.036, 8.099], [8.762, 9.579, 10.961], [8.243, 2.182, 8.309], [1.444, 5.03, 9.922], [2.145, 10.183, 7.121], [6.48, 2.259, 6.33], [1.312, 9.848, 11.098], [10.131, 0.107, 7.551], [10.202, 5.732, 6.625], [6.783, 1.756, 13.204], [7.892, 6.78, 5.912], [8.597, 5.654, 6.856], [3.987, 2.076, 7.139], [8.492, 9.428, 5.674], [9.191, 6.024, 10.758], [1.609, 4.758, 11.503], [3.566, 6.566, 9.848], [8.91, 3.308, 10.588], [5.31, 1.259, 6.771], [0.48, 10.253, 5.115], [3.444, 1.907, 9.785], [3.064, 2.584, 8.337], [1.213, 10.286, 9.559], [4.668, 7.913, 11.967], [2.675, 5.5, 8.972], [3.265, 7.25, 11.322], [9.157, 4.613, 11.581], [5.62, 4.618, 14.171], [3.78, 2.652, 16.038], [2.228, 9.175, 21.79], [0.464, 7.803, 15.928], [7.489, 9.279, 18.265], [5.886, 0.096, 18.031], [9.227, 9.175, 21.788], [2.135, 1.333, 15.888], [2.255, 6.756, 19.423], [3.979, 8.848, 23.603], [6.389, 8.498, 16.715], [3.551, 5.261, 15.676], [0.483, 0.011, 19.822], [2.224, 1.202, 21.588], [0.591, 3.948, 18.442], [9.462, 5.261, 17.936], [3.925, 5.3, 19.937], [5.728, 3.923, 21.788], [0.448, 2.53, 19.851], [9.228, 3.927, 21.792], [5.638, 6.399, 19.502], [2.28, 8.011, 17.725], [3.977, 1.156, 23.543], [0.476, 6.408, 23.553], [3.979, 10.288, 22.072], [5.499, 3.083, 18.326], [7.478, 6.407, 23.548], [2.229, 3.926, 21.787], [0.428, 7.746, 19.468], [7.264, 7.762, 19.539], [2.631, 3.01, 18.723], [5.851, 1.423, 19.476], [0.48, 3.597, 23.602], [5.37, 5.604, 17.65], [5.727, 7.702, 23.178], [0.477, 10.29, 22.073], [7.581, 3.799, 17.889], [7.476, 3.597, 23.604], [0.541, 5.305, 19.987], [0.477, 8.85, 23.602], [9.225, 1.203, 21.592], [3.975, 0.383, 19.886], [3.86, 4.092, 17.52], [9.41, 2.709, 17.873], [7.583, 2.51, 19.591], [9.267, 1.391, 19.516], [9.205, 6.655, 19.417], [9.227, 7.703, 23.179], [9.229, 6.454, 21.594], [3.979, 6.406, 23.55], [5.727, 2.451, 23.178], [5.725, 1.202, 21.592], [0.477, 1.156, 23.545], [2.128, 1.257, 19.528], [7.476, 8.848, 23.603], [2.356, 0.309, 17.687], [5.725, 6.45, 21.595], [8.995, 7.922, 17.715], [9.228, 2.451, 23.178], [2.227, 7.704, 23.182], [7.528, 4.981, 16.162], [7.45, 5.219, 19.752], [0.478, 5.042, 22.079], [5.729, 9.173, 21.786], [3.978, 5.04, 22.077], [7.478, 1.155, 23.549], [2.201, 6.852, 15.932], [7.478, 5.038, 22.077], [2.226, 6.454, 21.598], [2.228, 2.451, 23.174], [7.479, 10.289, 22.075], [3.977, 3.597, 23.602], [7.521, 0.015, 19.984], [9.557, 2.826, 15.005], [0.4, 9.191, 17.654], [7.437, 2.285, 16.432], [4.207, 7.842, 19.368], [4.093, 9.319, 17.788], [1.135, 3.15, 16.623], [7.423, 3.443, 14.374], [3.87, 8.873, 14.362], [8.197, 4.638, 12.816], [0.526, 5.186, 15.146], [1.645, 2.736, 14.294], [3.14, -0.078, 14.914], [8.02, 10.21, 15.448], [2.634, 5.91, 12.102], [3.73, 3.741, 14.119], [2.606, 7.666, 14.03], [10.751, 0.576, 16.034], [8.953, 1.21, 16.201], [5.78, 6.234, 15.583], [9.287, 6.451, 15.932]]}, "notes_on_the_results": {"known_limit": "Where our DFT code holds a lanthanide's 4f shell in the core, it uses pslibrary's PAW files with an added f projector. That projector was set by agreement with VASP, so a repeat in VASP isn't wholly independent. "}, "run_times": ["melt and quench of 2 cells with the learned potential PET-MAD, 64 runs (165 atoms): 2,099 to 6,058 s each on 4 vCPUs (AMD EPYC, Intel Xeon).", "r²SCAN relaxation in our DFT code, 128 runs (165 atoms): 140 to 911 s each on 16 vCPUs (AMD EPYC, Intel Xeon).", "HSE06 single point in our DFT code, 4 runs (165 atoms): 481 to 736 s each on 16 vCPUs (AMD EPYC)."]}